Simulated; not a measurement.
{"material": "amorphous SiO₂/largely crystalline HfO₂ with an oxide layer of 75% Ce and 25% Dy", "family": "dipole layers between amorphous silica and largely crystalline hafnia", "design": {"dopant": "Ce", "codopant": "Dy", "share": 25}, "added_cations_1e14_per_cm2": {"Ce": 5.44, "Dy": 1.81}, "method": "Learned potentials made this structure. NEP89 quenched the two films, and PET-MAD relaxed them, and then, with every mass set to 25 u, melted the middle of the stack at 5000 K, held it at 3200 K for 4.5 ps, cooled it to 1400 K in 9 ps and then to 100 K, and relaxed it. r²SCAN in our DFT code at 500 eV (PAW, Γ point, dipole correction) then relaxed it for up to 12 steps, towards 0.12 eV/Å. Atoms tagged 0 stayed where the potentials put them, and those tagged 2 moved as one body. The undoped stacks' and crystalline oxides' values were calculated beforehand in our DFT code, with the same PAW files. A threshold shift is the vacuum step of a blank, which is the same stack with a layer of HfO₂, less this stack's. The learned potential is poor for open 4f shells, so it melted Y in place of Dy, and only the DFT relaxation tells the two apart. There Dy is trivalent, with its 4f electrons held in the core, so their levels are left out of the gap.", "check_against_measurements": "This method missed its check: for six elements, differences between mean shifts were 0.32 V off, where 0.25 was allowed and predicting no change gives 0.44. That supports a large change's direction, and not its size. The other quantities are unchecked. No measured shift was compared for Ce. Measured with Dy alone, in other stacks: about −0.25 V from a 1 nm cap, of which an unknown share reached the interface (Van Elshocht et al., Journal of Vacuum Science and Technology B 27, 209, 2009).", "limits": "There is no silicon channel, gate metal or fixed charge, and the layer was put at the interface by hand. The potentials have no explicit long-range electrostatics. PET-MAD's energies favour large dipoles more than r²SCAN's do, so it probably exaggerates differences between layers. The slab's free faces can set its gap. The melt's height is fixed by an assumed volume for each oxide, which the added thickness mostly repeats.", "note": "This is one small glass. Its step scatters from glass to glass by 0.6 to 1.2 V, depending on the layer, so only the mean of many is a prediction. A state's shares are as our DFT code divides it among the atoms, and another division would give other shares.", "caution": "Some of these results are doubtful; see the notes after them.", "zero_of_the_shifts": "The blank only adds HfO₂ to HfO₂, which should shift nothing, yet its vacuum step lies 0.26 ± 0.05 V from that of the stack with no layer, for an unknown cause. So the zero of these shifts is unsure by about that much, and those from the blank were mostly more negative than the measured ones.", "threshold_shift_of_all_cells_V": {"mean": -0.391, "standard_error": 0.057, "cells": 126, "mean_from_the_stack_with_no_layer": -0.13}, "r2SCAN": {"vacuum_step_hafnia_less_silica_eV": -1.42, "slab_gap_eV": 1.6, "highest_filled_state_shares": {"O": 0.93, "Si": 0.03, "Hf": 0.01, "Ce": 0.02, "Dy": 0.01}, "lowest_empty_state_shares": {"O": 0.05, "Si": 0.0, "Hf": 0.0, "Ce": 0.95, "Dy": 0.0}, "threshold_shift_V": 0.143, "largest_force_left_eV_per_angstrom": 0.109, "dopants": {"Ce": {"effective_coordination_number": 4.82, "oxygen_bond_angstrom": 2.206, "share_of_its_oxygens_on_Si": 0.29, "share_of_its_oxygens_on_Hf": 0.43}, "Dy": {"effective_coordination_number": 5.82, "oxygen_bond_angstrom": 2.278, "share_of_its_oxygens_on_Si": 0.25, "share_of_its_oxygens_on_Hf": 0.58}}, "Si_O_Si_bridges": 44, "oxygens_on_one_Si": 8, "O_O_bonds": 0}, "structure_from_the_learned_potentials": {"cell_angstrom": [10.5, 10.5, 29.0], "elements": "O O O O O O Si O Si Si Si O O O O O Si Si Si O O O O O O Si Si Si O O O Si O O O O Si O O O O Si O O O O Si Si O O Si Si O O Si O O O O O Si Si Si Si O O O Si O O O Si O O Hf O O Hf Hf Hf O O O Hf O O O O Hf O O O Hf O O Hf O O O O Hf O Hf O O Hf O O O O O O Hf Hf Hf O Hf Hf O O O Hf Hf O Hf O O O Hf O Hf O O O O O O O O Hf Hf O O Hf O O O O Ce Dy O O Dy O Ce O Ce O Ce O O O O Ce Ce O O", "tags": "01000110010010111010110110011101111010000110111101110000110000011010101022221112112112212212212122211122122221112211111112221112121121212122221111111111111111111111111", "positions_angstrom": [[2.609, 7.785, 8.065], [7.881, 4.087, 11.428], [5.663, 5.964, 8.282], [4.306, 8.141, 6.117], [8.296, 1.01, 5.954], [7.461, 10.168, 12.639], [8.412, 0.575, 13.665], [8.242, 5.737, 7.277], [5.286, 4.387, 8.216], [0.454, 4.793, 11.565], [10.488, 8.053, 6.231], [6.395, 3.799, 7.207], [3.781, 3.255, 11.54], [2.153, 3.563, 5.497], [5.429, 3.975, 9.77], [1.366, 9.863, 9.078], [4.683, 4.57, 11.141], [8.825, 5.439, 5.791], [1.326, 8.254, 8.876], [3.838, 4.085, 7.554], [4.331, 1.231, 9.761], [1.573, 5.695, 12.271], [0.274, 1.742, 5.787], [8.198, 2.114, 13.259], [6.552, 5.167, 16.033], [6.728, 1.001, 6.284], [0.624, 3.317, 6.031], [4.329, 8.447, 13.144], [7.758, 6.371, 9.639], [9.735, 9.992, 10.457], [6.477, 1.127, 7.912], [5.518, 0.4, 9.014], [1.092, 4.314, 10.152], [6.536, 10.392, 10.179], [10.295, 3.57, 12.382], [6.797, 8.0, 7.301], [0.211, 3.41, 9.129], [1.538, 8.068, 5.713], [9.853, 0.628, 7.981], [2.889, 5.972, 6.042], [6.051, 10.086, 5.86], [2.528, 6.627, 11.298], [0.453, 1.907, 9.722], [4.785, 4.361, 5.137], [2.718, 0.846, 11.951], [3.62, 5.717, 10.558], [3.967, 1.664, 11.339], [0.081, 0.343, 9.389], [9.567, 6.902, 5.493], [9.196, 4.023, 9.262], [6.138, 10.407, 11.747], [8.524, 5.075, 10.309], [9.976, 4.324, 5.461], [4.895, 9.647, 8.182], [7.15, 6.618, 8.094], [6.222, 2.207, 5.3], [3.249, 7.5, 12.439], [1.503, 7.474, 10.312], [7.487, 4.775, 5.028], [0.604, 3.731, 7.586], [3.409, 4.463, 6.02], [5.507, 8.925, 6.863], [6.265, 3.812, 5.586], [8.683, 3.589, 12.804], [5.557, 5.195, 12.317], [0.049, 7.833, 7.883], [9.876, 0.067, 13.19], [2.859, 7.511, 6.482], [9.721, 5.853, 11.171], [9.984, 9.557, 5.882], [5.353, 1.252, 12.149], [9.77, 0.587, 6.374], [8.786, 3.86, 21.958], [1.794, 9.111, 21.965], [7.037, 0.025, 22.443], [3.537, 1.465, 23.972], [6.995, 4.655, 20.181], [3.62, 1.03, 18.659], [1.687, 3.738, 19.739], [5.288, 2.612, 23.546], [0.092, 5.096, 20.254], [4.056, 3.854, 15.125], [3.542, 9.156, 23.923], [10.461, 1.132, 18.792], [4.979, 4.743, 18.125], [1.79, 6.389, 22.155], [7.04, 6.716, 23.967], [8.986, 5.037, 18.258], [7.038, 5.274, 22.442], [1.789, 3.861, 21.961], [1.824, 10.492, 18.476], [5.292, 3.858, 21.959], [3.538, 0.024, 22.447], [7.051, 7.704, 19.948], [8.788, 9.109, 21.961], [5.442, 3.552, 16.439], [0.04, 6.715, 23.97], [5.287, 1.137, 22.158], [7.039, 1.466, 23.968], [6.98, 7.918, 16.267], [0.041, 6.441, 18.407], [3.469, 5.083, 20.253], [8.788, 2.612, 23.543], [3.54, 3.907, 23.917], [5.19, 7.473, 18.197], [1.791, 7.86, 23.547], [1.789, 1.139, 22.157], [0.038, 1.467, 23.97], [3.54, 6.714, 23.968], [3.654, 10.262, 20.333], [5.379, 7.677, 14.088], [1.238, 2.522, 18.033], [0.039, 0.026, 22.446], [3.539, 5.274, 22.442], [8.724, 8.871, 19.798], [6.631, 1.967, 16.595], [5.103, 3.76, 19.9], [3.413, 6.418, 18.463], [5.126, 9.168, 11.954], [3.535, 7.773, 20.027], [5.214, 10.14, 18.098], [5.29, 7.861, 23.543], [1.789, 2.612, 23.545], [0.038, 9.157, 23.921], [5.354, 8.836, 19.832], [0.01, 7.798, 20.011], [5.704, 2.024, 19.206], [8.789, 1.136, 22.155], [1.786, 8.936, 19.842], [5.287, 9.109, 21.959], [7.064, 0.944, 18.188], [7.057, 10.27, 20.179], [5.29, 6.386, 22.153], [0.067, 2.536, 20.24], [7.036, 9.158, 23.918], [8.58, 2.192, 18.743], [7.039, 3.909, 23.92], [1.772, 7.634, 18.27], [0.036, 3.908, 23.917], [0.038, 5.276, 22.443], [8.789, 7.861, 23.546], [8.79, 6.388, 22.156], [10.494, 10.299, 20.319], [8.905, 3.846, 19.837], [8.449, 4.636, 13.944], [8.629, 7.705, 13.789], [8.901, 10.248, 18.117], [8.163, 0.07, 15.167], [1.526, 7.107, 14.935], [7.099, 6.258, 17.95], [8.872, 7.663, 18.116], [3.512, 9.321, 14.268], [6.844, 5.992, 13.999], [1.502, 1.649, 14.906], [4.973, 8.499, 16.168], [0.644, 9.182, 15.433], [9.118, 8.725, 15.989], [1.457, 5.105, 15.019], [9.501, 8.49, 12.059], [3.454, 7.044, 16.36], [3.331, 2.542, 19.946], [10.422, 6.839, 16.346], [3.848, 2.248, 17.112], [1.563, 0.056, 13.649], [2.178, 3.352, 15.977], [0.84, 8.413, 12.914], [1.805, 5.066, 18.146]]}, "structure_after_r2SCAN": {"cell_angstrom": [10.5, 10.5, 29.0], "elements": "O O O O O O Si O Si Si Si O O O O O Si Si Si O O O O O O Si Si Si O O O Si O O O O Si O O O O Si O O O O Si Si O O Si Si O O Si O O O O O Si Si Si Si O O O Si O O O Si O O Hf O O Hf Hf Hf O O O Hf O O O O Hf O O O Hf O O Hf O O O O Hf O Hf O O Hf O O O O O O Hf Hf Hf O Hf Hf O O O Hf Hf O Hf O O O Hf O Hf O O O O O O O O Hf Hf O O Hf O O O O Ce Dy O O Dy O Ce O Ce O Ce O O O O Ce Ce O O", "tags": "01000110010010111010110110011101111010000110111101110000110000011010101022221112112112212212212122211122122221112211111112221112121121212122221111111111111111111111111", "positions_angstrom": [[2.609, 7.785, 8.065], [7.847, 4.263, 11.42], [5.663, 5.964, 8.282], [4.306, 8.141, 6.117], [8.296, 1.01, 5.954], [7.353, 10.311, 12.625], [8.295, 0.75, 13.61], [8.242, 5.737, 7.277], [5.286, 4.387, 8.216], [0.459, 4.878, 11.542], [10.488, 8.053, 6.231], [6.395, 3.799, 7.207], [3.692, 3.342, 11.478], [2.153, 3.563, 5.497], [5.416, 4.005, 9.78], [1.363, 9.887, 9.065], [4.638, 4.637, 11.117], [8.825, 5.439, 5.791], [1.322, 8.279, 8.857], [3.838, 4.085, 7.554], [4.289, 1.288, 9.693], [1.586, 5.761, 12.251], [0.274, 1.742, 5.787], [8.129, 2.273, 13.163], [6.354, 5.461, 16.012], [6.728, 1.001, 6.284], [0.624, 3.317, 6.031], [4.236, 8.587, 13.093], [7.775, 6.458, 9.623], [9.734, 10.078, 10.465], [6.477, 1.127, 7.912], [5.483, 0.429, 8.988], [1.098, 4.359, 10.146], [6.499, 10.465, 10.169], [10.248, 3.708, 12.391], [6.797, 8.0, 7.301], [0.215, 3.45, 9.13], [1.538, 8.068, 5.713], [9.853, 0.628, 7.981], [2.889, 5.972, 6.042], [6.051, 10.086, 5.86], [2.507, 6.704, 11.272], [0.454, 1.947, 9.716], [4.785, 4.361, 5.137], [2.628, 0.94, 11.839], [3.618, 5.818, 10.532], [3.885, 1.753, 11.254], [0.097, 0.387, 9.378], [9.567, 6.902, 5.493], [9.204, 4.075, 9.278], [6.05, 10.522, 11.713], [8.548, 5.169, 10.285], [9.976, 4.324, 5.461], [4.895, 9.647, 8.182], [7.15, 6.618, 8.094], [6.222, 2.207, 5.3], [3.159, 7.648, 12.391], [1.466, 7.516, 10.292], [7.487, 4.775, 5.028], [0.604, 3.731, 7.586], [3.409, 4.463, 6.02], [5.507, 8.925, 6.863], [6.265, 3.812, 5.586], [8.633, 3.76, 12.791], [5.493, 5.252, 12.312], [0.049, 7.833, 7.883], [9.74, 0.164, 13.183], [2.859, 7.511, 6.482], [9.749, 5.952, 11.124], [9.984, 9.557, 5.882], [5.254, 1.361, 12.099], [9.77, 0.587, 6.374], [8.495, 4.281, 21.851], [1.502, 9.532, 21.858], [6.746, 0.445, 22.336], [3.246, 1.886, 23.865], [6.706, 5.066, 20.043], [3.347, 1.4, 18.563], [1.402, 4.12, 19.636], [4.997, 3.032, 23.439], [-0.193, 5.488, 20.159], [3.81, 4.236, 15.047], [3.251, 9.577, 23.816], [10.164, 1.53, 18.69], [4.653, 5.11, 18.024], [1.499, 6.81, 22.048], [6.748, 7.136, 23.86], [8.729, 5.399, 18.169], [6.747, 5.695, 22.335], [1.498, 4.282, 21.854], [1.543, 10.887, 18.387], [5.0, 4.279, 21.852], [3.247, 0.444, 22.34], [6.781, 8.109, 19.865], [8.497, 9.53, 21.854], [5.16, 3.883, 16.379], [-0.251, 7.136, 23.863], [4.996, 1.558, 22.051], [6.748, 1.887, 23.861], [6.781, 8.266, 16.244], [-0.221, 6.808, 18.367], [3.186, 5.479, 20.159], [8.496, 3.033, 23.436], [3.249, 4.327, 23.81], [4.924, 7.837, 18.124], [1.5, 8.281, 23.44], [1.498, 1.559, 22.05], [-0.253, 1.887, 23.863], [3.249, 7.134, 23.861], [3.378, 10.663, 20.23], [5.244, 7.82, 14.079], [0.948, 2.904, 17.922], [-0.252, 0.446, 22.339], [3.248, 5.695, 22.334], [8.457, 9.274, 19.703], [6.336, 2.268, 16.441], [4.814, 4.15, 19.797], [3.137, 6.794, 18.396], [5.063, 9.264, 11.903], [3.259, 8.173, 19.939], [4.934, 10.502, 17.986], [4.998, 8.282, 23.436], [1.498, 3.032, 23.438], [-0.253, 9.578, 23.814], [5.08, 9.226, 19.739], [-0.258, 8.194, 19.952], [5.427, 2.443, 19.035], [8.497, 1.556, 22.048], [1.507, 9.328, 19.744], [4.996, 9.53, 21.852], [6.791, 1.307, 18.057], [6.767, 10.674, 20.063], [4.998, 6.807, 22.046], [-0.221, 2.928, 20.138], [6.745, 9.578, 23.811], [8.277, 2.573, 18.648], [6.748, 4.329, 23.812], [1.495, 8.022, 18.181], [-0.255, 4.329, 23.81], [-0.253, 5.697, 22.336], [8.498, 8.282, 23.439], [8.498, 6.809, 22.049], [10.2, 10.703, 20.212], [8.613, 4.223, 19.737], [8.368, 4.779, 13.951], [8.445, 7.851, 13.75], [8.634, 10.62, 18.005], [7.996, 0.334, 15.128], [1.338, 7.339, 14.911], [6.845, 6.613, 17.919], [8.625, 8.028, 18.057], [3.437, 9.54, 14.159], [6.718, 6.114, 13.96], [1.361, 1.85, 14.771], [4.788, 8.801, 16.09], [0.56, 9.407, 15.365], [8.944, 8.994, 15.918], [1.097, 5.336, 14.937], [9.37, 8.587, 12.029], [3.215, 7.355, 16.285], [3.053, 2.936, 19.82], [10.152, 7.148, 16.287], [3.554, 2.578, 16.984], [1.44, 0.22, 13.557], [1.903, 3.615, 15.825], [0.717, 8.52, 12.893], [1.524, 5.456, 18.065]]}, "notes_on_the_results": {"known_limit": "Where our DFT code holds a lanthanide's 4f shell in the core, it uses pslibrary's PAW files with an added f projector. That projector was set by agreement with VASP, so a repeat in VASP isn't wholly independent. "}, "run_times": ["melt and quench of 2 cells with the learned potential PET-MAD, 64 runs (167 atoms): 2,269 to 6,037 s each on 4 vCPUs (AMD EPYC, Intel Xeon).", "r²SCAN relaxation in our DFT code, 127 runs (167 atoms): 453 to 4,989 s each on 16 vCPUs (AMD EPYC, Intel Xeon).", "HSE06 single point in our DFT code, 4 runs (167 atoms): 740 to 1,771 s each on 16 vCPUs (Intel Xeon).", "r²SCAN relaxation in our DFT code, with no result as it passed its time limit: 21,604 s on 16 vCPUs (Intel Xeon)."]}